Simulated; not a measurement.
{"formula": "PbICl", "space_group": "Pnma", "property": "electronic permittivity and Born charges", "method": {"name": "HSE06 perturbation theory, with the ions held, on the structure from r²SCAN+rVV10", "program": "dft", "known_error": "In our tests of HSE06 on 19 crystals without moments, the electronic permittivity was typically 2% from the measured one, and at worst 35% too low."}, "notes": ["The indices and the reflectance, at normal incidence, hold well below the gap and above the vibrations, and the polarisability is by Clausius and Mossotti's relation. A single permittivity is a mean over directions, and the single index and the reflectance follow from the mean electronic permittivity. The principal indices are listed lowest first, and the birefringence is their spread.", "Tensors have x along a and y in the plane of a and b, and a Born tensor is that of the atom at its site's listed position, with a row for each direction of the field.", "The structure's stability wasn't tested in HSE06.", "The values leave out spin–orbit coupling.", "The remaining notes are on the crystal's structure and ground state.", "Without spin–orbit coupling, the gap in r²SCAN+rVV10 of a halide of Tl or Pb is typically about 10% too narrow.", "With spin–orbit coupling a gap in r²SCAN+rVV10 is usually too narrow, so it needn't be nearer the real one than the gap without."], "caution": "Some of these results are doubtful; see the notes after them.", "values": {"electronic_permittivity": 6.41, "refractive_index": 2.53, "principal_refractive_indices": [2.473, 2.528, 2.594], "birefringence": 0.121, "reflectance_below_the_gap": 0.188, "electronic_polarisability_Å3_per_formula_unit": 13.9, "electronic_permittivity_tensor": [[6.39, 0, 0], [0, 6.73, 0], [0, 0, 6.12]], "born_charges_e": [{"site": "Pb", "mean": 4.15, "tensor": [[4.13, 0, -0.12], [0, 4.51, 0], [0.04, 0, 3.81]]}, {"site": "I", "mean": -2.01, "tensor": [[-2.06, 0, -0.35], [0, -2.27, 0], [-0.37, 0, -1.71]]}, {"site": "Cl", "mean": -2.14, "tensor": [[-2.06, 0, 0.33], [0, -2.24, 0], [0.46, 0, -2.1]]}]}, "structure": {"cell": {"a": 8.177, "b": 4.59, "c": 9.634}, "sites": [["Pb", "4c", 0.2069, 0.25, 0.1237], ["I", "4c", 0.4689, 0.25, 0.8304], ["Cl", "4c", 0.3598, 0.25, 0.4405]], "relaxed_in": "r²SCAN+rVV10", "starting_structure": "a calculated one from the Materials Project"}, "ground_state": {"method": "r²SCAN+rVV10", "program": "dft", "energy_above_hull_meV_per_atom": 0, "magnetic_order": "none"}, "notes_on_the_results": {"notes": ["Those differ slightly, which adds to the error of any difference between the runs, and can by itself fail a check.", "The field's first k-mesh was too coarse, so HSE06's response is from a finer one.", "The remaining notes are on the crystal's structure and ground state.", "Learned potentials relaxed some other structures of this formula and put them higher, and DFT didn't calculate them, so one may still be lower."]}, "run_times": {"this_property": ["HSE06 single point (12 atoms, 8 k-points): 25 s on 16 vCPUs (Intel Xeon).", "HSE06 DFPT permittivity and Born charges with their ground state (12 atoms, 8 k-points): 15 min on 16 vCPUs (Intel Xeon).", "r²SCAN DFPT permittivity and Born charges with their ground state (12 atoms, 8 k-points): 2.1 min on 4 vCPUs (Intel Xeon).", "r²SCAN DFPT permittivity and Born charges with their ground state (12 atoms, 45 k-points, further k-points of its own for the field's response): 21 s on 16 vCPUs (AMD EPYC).", "HSE06 DFPT permittivity and Born charges with their ground state (12 atoms, 45 k-points, further k-points of its own for the field's response): 3.2 min on 32 vCPUs (Intel Xeon).", "Together these used 6.1 vCPU-hours."]}}